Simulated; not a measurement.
{"property": "hyperfine couplings of a paramagnetic defect, as ESR and ENDOR would see them", "host": "Hf₀.₅Zr₀.₅O₂ in hafnia's polar orthorhombic form, with Hf and Zr in alternate (001) planes", "formula": "HfZrO4", "defect": "Mn on a site of Hf", "symbol": "Mn_Hf", "charge": -1, "spin_S": "2", "method": "Every coupling is calculated by DFT, and not measured, in the plane-wave PAW program VASP 6.6.1 (a patched build), with the tensors as in Szász, Hornos, Marsman and Gali (Phys. Rev. B 88, 075202). Each is under its method's name: the screened hybrid HSE06; DD-PBE0, an unscreened hybrid with a share of 1/ε∞ = 0.205 of exact exchange (with ε∞ from r²SCAN in our DFT code); the meta-GGA r²SCAN; or the GGA PBEsol. With less exact exchange a trapped carrier tends to spread further. The cell has 144 sites, on r²SCAN's lattice from our DFT code, with the Γ point alone, a cutoff of 400 eV and the PAW files Hf_sv, Mn_pv, O and Zr_sv_GW. The starting structure and the spin came from an earlier search over sites, shapes and spins, in r²SCAN and HSE06 in our DFT code. HSE06 relaxed it at that spin, aiming at forces under 0.05 eV/Å. Each method was then made self-consistent at that one structure and spin, from HSE06's orbitals. The contact term includes VASP's perturbative term for the core's polarisation at Mn and O, which VASP finds with a GGA's potential in every method. It leaves out the frozen core's polarisation at Hf and Zr. No quadrupole coupling is given for Hf, as the field gradient there depends too much on the PAW file or on spin–orbit coupling. No zero-field splitting is given, since this method can't give one for spins on heavier atoms or on separate anions. The calculation is scalar-relativistic, with no spin–orbit coupling, and so has no g shift and no orbital term. It has no vibrations either. Nuclear spins, moments and abundances are from EasySpin's table, after Stone (IAEA INDC(NDS)-0658 and 0650).", "lab_check": "For transition-metal guests' own nuclei, the method missed its check against 28 measured couplings: HSE06's median error in a coupling's size was 39%, with 8 within 30%. DD-PBE0's was 39%, r²SCAN's 51% and PBEsol's 48%. Even the 16 d³ and d⁵ ions of V to Fe, which have little orbital moment, were all too small in size in HSE06, by 30 to 57%. The 5 d⁷ and d⁸ ions of Co, Ni and Cu, whose orbital term is left out, were all too large, by 15 to 216%. For nuclei other than transition-metal guests' own, the method passed its check against 73 measured couplings of 45 centres: HSE06's median error in a coupling's size was 7%, with 65 within 30%. DD-PBE0's was 7%, r²SCAN's 10% and PBEsol's 19%. HSE06's median error in 16 measured quadrupole couplings' sizes was 8%, and 58 of 71 centres had the point group of their source's model. Signs weren't checked, and many of the measured values were read from abstracts or from others' tables. Another 8 measured centres have no finished calculation.", "known_error": "In tests in HSE06 on a few centres, the largest coupling of the atom with the most spin changed by up to 7% in a cell twice as large (5 centres, in SiC, AlN, Si₃N₄ and HfO₂), by up to 3% with a higher cutoff and finer grids (9 centres), and by under 1% when relaxed further (10). In the first two of those tests, weaker couplings changed by up to 11% and 6%. All of those were at the Γ point. For five more centres in smaller cells of InGaZnO₄, In₂O₃ and ZnO, three of them at a mean-value point, the higher cutoff and finer grids changed none by over 4%. In narrower gaps the spin reaches further, and the errors are larger: for Se⁺ in Si, in PBEsol, 512 sites on a mesh changed the nearest Si's coupling by about 20%, and a weaker one by over a factor of two. Each PAW file was tested on a few small radicals or free ions, against all-electron X2C in PySCF in the same functional, with the coupling's operator by our own code. Each isotope below has VASP's error in a for the worst test with s-like spin, and for the worst with pure p or d spin, whose a comes from polarisation alone, where there was such a test. Those errors are percentages of the all-electron HSE06 value, and a positive one lies on the side away from zero. With p or d spin, much of r²SCAN's and PBEsol's difference from HSE06 in a is this error in the core's treatment, so b and the atoms' spins compare the functionals more fairly. The field gradients weren't tested in that way. Quadrupole couplings of B, Zn, Ga, Ge and In may be somewhat off. Searching 47 defects again, with three times the random moves, found a state that was over 0.1 eV lower at 5 of their 154 stable charges (3%), all in oxides.", "definitions": "Couplings are for H = S·A·I, with the state's whole spin S, and include the sign of the isotope's magnetic moment. The isotropic part a is the contact term. The axial part b is half of the dipolar principal value of largest size, so an axial tensor has a + 2b along its axis and a − b across it. At g = 2, 28.0 MHz splits a line by 1 mT. Vzz is the electric field gradient's principal value of largest size, and η is |Vxx − Vyy|/|Vzz|. In the methods other than HSE06, b and Vzz are from the principal values whose axes lie nearest to HSE06's. An atom's spin is the net spin, in electrons, of all the space that is nearer to it than to any other atom, so a vacancy's is shared among its neighbours. The parts by angular momentum are those within its PAW sphere, which misses much of a diffuse orbital and can take in some of a neighbour's. Places are in Å from the defect's middle. They and the axes are in the Cartesian frame of the primitive cell below. A small v is a vacancy.", "notes": ["Spin lies in the d shell of Mn. Except in high-spin d⁵ and octahedral d³, the missing orbital term can change its couplings by up to a factor of three, or even their sign.", "A small a of Zr is rough, and wasn't used in finding the point group. The couplings were calculated with VASP's fine grid doubled. "], "structure_in_HSE06": {"in_words": "One Mn lies on a 7-fold site of Hf, with 6 O at 1.93 to 2.44 Å.", "atoms_as_element_x_y_z_spin": ["Mn 0.00 0.00 0.00 3.86", "O -0.97 1.46 -0.82 0.00", "O 1.57 0.84 -0.82 -0.01", "O -1.45 -1.05 0.99 -0.01", "O 1.13 -1.40 1.04 -0.01", "O 0.45 0.90 1.87 0.08", "O 1.04 -1.61 -1.50 0.04", "O -1.81 -1.28 -1.56 0.01"]}, "spin_on_all_atoms_by_element": {"HSE06": {"Hf": 0.01, "Mn": 3.86, "O": 0.1, "Zr": 0.02}, "DD-PBE0": {"Hf": 0.01, "Mn": 3.84, "O": 0.13, "Zr": 0.02}, "r²SCAN": {"Hf": 0.01, "Mn": 3.81, "O": 0.15, "Zr": 0.03}, "PBEsol": {"Hf": 0.02, "Mn": 3.69, "O": 0.25, "Zr": 0.04}}, "isotopes": {"⁵⁵Mn": {"I": "5/2", "γ/2π_MHz/T": 10.529, "Q_barn": 0.33, "natural_abundance_percent": 100.0, "tests_on_radicals": {"with pure d spin": {"all_electron_a_in_HSE06_MHz": -291, "VASP's_error_percent": {"HSE06": -9, "r²SCAN": 13, "PBEsol": 0}}}}, "¹⁷O": {"I": "5/2", "γ/2π_MHz/T": -5.774, "Q_barn": -0.0256, "natural_abundance_percent": 0.038, "tests_on_radicals": {"with s-like spin": {"all_electron_a_in_HSE06_MHz": -275, "VASP's_error_percent": {"HSE06": 3, "r²SCAN": 15, "PBEsol": 6}}, "with pure p spin": {"all_electron_a_in_HSE06_MHz": -58.8, "VASP's_error_percent": {"HSE06": 5, "r²SCAN": 69, "PBEsol": 19}}, "VASP's_error_in_b_in_HSE06_percent": 2}}, "⁹¹Zr": {"I": "5/2", "γ/2π_MHz/T": -3.975, "Q_barn": -0.176, "natural_abundance_percent": 11.22, "tests_on_radicals": {"with pure d spin": {"all_electron_a_in_HSE06_MHz": 241, "VASP's_error_percent": {"HSE06": 16, "r²SCAN": 58}}, "with s-like spin": {"all_electron_a_in_HSE06_MHz": -255, "VASP's_error_percent": {"HSE06": -12, "r²SCAN": -9, "PBEsol": -10}}, "VASP's_error_in_b_in_HSE06_percent": 0}}, "¹⁷⁷Hf": {"I": "7/2", "γ/2π_MHz/T": 1.728, "Q_barn": 3.37, "natural_abundance_percent": 18.6, "tests_on_radicals": {"with pure d spin": "none", "with s-like spin": {"all_electron_a_in_HSE06_MHz": 511, "VASP's_error_percent": {"HSE06": 10, "r²SCAN": 10, "PBEsol": 12}}, "VASP's_error_in_b_in_HSE06_percent": -7}}}, "about_the_shells": "No symmetry was imposed on the runs. The approximate point group has those of the crystal's operations that keep the nearby atoms within 0.07 Å (0.2 Å in a flexible network, if its bonds match), and the main spins and their couplings within 15%, in HSE06 or on a mesh if one was run. Spins and tensors are averaged over it, since the supercell and its k-point often have less symmetry than the defect. Where they split like nuclei by more than that, the group found is too low. A shell is the nuclei of one element that lie about as far from the defect's middle and whose principal values match within about 5% of the largest, by symmetry or by chance. Its values are their mean, and its place, neighbours and axis are those of one of them. Only the defect's own atoms, those with the most spin and the most strongly coupled are given, and none that lies nearly as close to the defect's image in the next cell. The values are for one frozen structure, whose spin can be gathered on fewer atoms than ESR finds. A real centre that hops or tunnels between like distortions shows their average, and one on another of the host's sites may differ.", "approximate_point_group": "C1", "shells": [{"nucleus": "⁵⁵Mn", "count": 1, "role": "the defect's own and the one with the most spin in HSE06", "place_Å": "0.00 0.00 0.00", "neighbours": "6 O at 1.93 to 2.44 Å", "spin_on_each_atom": {"HSE06": 3.862, "DD-PBE0": 3.837, "r²SCAN": 3.809, "PBEsol": 3.688}, "spin_in_its_sphere_in_HSE06": {"s": 0.029, "p": 0.027, "d": 3.768}, "isotropic_a_MHz": {"HSE06": -111, "DD-PBE0": -108, "r²SCAN": -85.2, "PBEsol": -89.5}, "core's_part_of_a_in_HSE06_MHz": -249, "axial_b_MHz": {"HSE06": 30.2, "DD-PBE0": 30.0, "r²SCAN": 28.5, "PBEsol": 28.5}, "principal_values_in_HSE06_MHz": [-142, -140, -50.0], "axis_of_b_in_HSE06": "0.11 0.58 0.81", "quadrupole_coupling_eQVzz/h_MHz": {"HSE06": -34.6, "DD-PBE0": -33.3, "r²SCAN": -27.7, "PBEsol": -27.0}, "η_in_HSE06": 0.97}, {"nucleus": "¹⁷O", "count": 1, "place_Å": "0.45 0.90 1.87", "from_the_nearest_atom_with_the_most_spin_Å": 2.12, "neighbours": "2 Zr at 1.97 to 2.09 Å and 1 Mn at 2.12 Å", "spin_on_each_atom": {"HSE06": 0.076, "DD-PBE0": 0.079, "r²SCAN": 0.084, "PBEsol": 0.095}, "spin_in_its_sphere_in_HSE06": {"s": 0.006, "p": 0.053}, "isotropic_a_MHz": {"HSE06": -13.3, "DD-PBE0": -13.3, "r²SCAN": -15.2, "PBEsol": -13.3}, "core's_part_of_a_in_HSE06_MHz": 2.13, "axial_b_MHz": {"HSE06": -2.59, "DD-PBE0": -2.64, "r²SCAN": -2.74, "PBEsol": -2.7}, "principal_values_in_HSE06_MHz": [-18.5, -10.9, -10.5], "axis_of_b_in_HSE06": "0.19 0.41 0.89", "quadrupole_coupling_eQVzz/h_MHz": {"HSE06": 1.34, "DD-PBE0": 1.32, "r²SCAN": 1.26, "PBEsol": 1.21}, "η_in_HSE06": 0.88}, {"nucleus": "¹⁷O", "count": 1, "place_Å": "1.04 -1.61 -1.50", "from_the_nearest_atom_with_the_most_spin_Å": 2.44, "neighbours": "2 Zr at 2.07 to 2.17 Å, 1 Hf at 2.15 Å and 1 Mn at 2.44 Å", "spin_on_each_atom": {"HSE06": 0.036, "DD-PBE0": 0.037, "r²SCAN": 0.041, "PBEsol": 0.048}, "spin_in_its_sphere_in_HSE06": {"s": 0.003, "p": 0.024}, "isotropic_a_MHz": {"HSE06": -6.5, "DD-PBE0": -6.59, "r²SCAN": -7.75, "PBEsol": -7.05}, "core's_part_of_a_in_HSE06_MHz": 0.95, "axial_b_MHz": {"HSE06": -1.71, "DD-PBE0": -1.74, "r²SCAN": -1.84, "PBEsol": -1.87}, "principal_values_in_HSE06_MHz": [-9.92, -4.85, -4.73], "axis_of_b_in_HSE06": "-0.43 0.66 0.61", "quadrupole_coupling_eQVzz/h_MHz": {"HSE06": -1.63, "DD-PBE0": -1.61, "r²SCAN": -1.63, "PBEsol": -1.52}, "η_in_HSE06": 0.77}, {"nucleus": "¹⁷O", "count": 1, "place_Å": "-0.97 1.46 -0.82", "from_the_nearest_atom_with_the_most_spin_Å": 1.93, "neighbours": "1 Mn at 1.93 Å, 1 Hf at 2.14 Å and 1 Zr at 2.19 Å", "spin_on_each_atom": {"HSE06": 0.003, "DD-PBE0": 0.009, "r²SCAN": 0.014, "PBEsol": 0.04}, "spin_in_its_sphere_in_HSE06": {"s": -0.001, "p": -0.016}, "isotropic_a_MHz": {"HSE06": 0.93, "DD-PBE0": 0.64, "r²SCAN": -0.8, "PBEsol": 0.2}, "core's_part_of_a_in_HSE06_MHz": -0.46, "axial_b_MHz": {"HSE06": 2.36, "DD-PBE0": 2.3, "r²SCAN": 2.31, "PBEsol": 2.1}, "principal_values_in_HSE06_MHz": [5.65, -2.29, -0.58], "axis_of_b_in_HSE06": "-0.45 0.83 -0.33", "quadrupole_coupling_eQVzz/h_MHz": {"HSE06": -3.75, "DD-PBE0": -3.7, "r²SCAN": -3.58, "PBEsol": -3.36}, "η_in_HSE06": 0.76}, {"nucleus": "¹⁷O", "count": 1, "place_Å": "-1.81 -1.28 -1.56", "from_the_nearest_atom_with_the_most_spin_Å": 2.71, "neighbours": "1 Hf at 2.04 Å and 2 Zr at 2.04 to 2.14 Å", "spin_on_each_atom": {"HSE06": 0.014, "DD-PBE0": 0.015, "r²SCAN": 0.016, "PBEsol": 0.019}, "spin_in_its_sphere_in_HSE06": {"s": 0.001, "p": 0.008}, "isotropic_a_MHz": {"HSE06": -2.77, "DD-PBE0": -2.83, "r²SCAN": -3.31, "PBEsol": -3.17}, "core's_part_of_a_in_HSE06_MHz": 0.3, "axial_b_MHz": {"HSE06": -0.92, "DD-PBE0": -0.93, "r²SCAN": -0.96, "PBEsol": -0.95}, "principal_values_in_HSE06_MHz": [-4.6, -1.87, -1.82], "axis_of_b_in_HSE06": "0.69 0.45 0.57", "quadrupole_coupling_eQVzz/h_MHz": {"HSE06": 0.87, "DD-PBE0": 0.87, "r²SCAN": 0.91, "PBEsol": 0.88}, "η_in_HSE06": 0.77}, {"nucleus": "¹⁷O", "count": 1, "place_Å": "1.57 0.84 -0.82", "from_the_nearest_atom_with_the_most_spin_Å": 1.97, "neighbours": "1 Mn at 1.97 Å, 1 Hf at 2.07 Å and 1 Zr at 2.20 Å", "spin_on_each_atom": {"HSE06": -0.011, "DD-PBE0": -0.007, "r²SCAN": -0.004, "PBEsol": 0.016}, "spin_in_its_sphere_in_HSE06": {"s": -0.001, "p": -0.025}, "isotropic_a_MHz": {"HSE06": 0.23, "DD-PBE0": -0.09, "r²SCAN": -1.1, "PBEsol": -0.83}, "core's_part_of_a_in_HSE06_MHz": -0.91, "axial_b_MHz": {"HSE06": 2.01, "DD-PBE0": 1.94, "r²SCAN": 1.94, "PBEsol": 1.69}, "principal_values_in_HSE06_MHz": [4.25, -2.26, -1.3], "axis_of_b_in_HSE06": "0.92 0.25 -0.31", "quadrupole_coupling_eQVzz/h_MHz": {"HSE06": -3.33, "DD-PBE0": -3.31, "r²SCAN": -3.27, "PBEsol": -3.11}, "η_in_HSE06": 0.93}, {"nucleus": "⁹¹Zr", "count": 1, "place_Å": "-0.43 -2.43 2.30", "from_the_nearest_atom_with_the_most_spin_Å": 3.37, "neighbours": "7 O at 2.04 to 2.25 Å", "spin_on_each_atom": {"HSE06": 0.002, "DD-PBE0": 0.003, "r²SCAN": 0.003, "PBEsol": 0.004}, "spin_in_its_sphere_in_HSE06": {"s": 0.001, "d": 0.001}, "isotropic_a_MHz": {"HSE06": -1.68, "DD-PBE0": -1.75, "r²SCAN": -1.61, "PBEsol": -2.22}, "axial_b_MHz": {"HSE06": -0.28, "DD-PBE0": -0.28, "r²SCAN": -0.28, "PBEsol": -0.3}, "principal_values_in_HSE06_MHz": [-2.25, -1.49, -1.32], "axis_of_b_in_HSE06": "-0.17 -0.68 0.71", "quadrupole_coupling_eQVzz/h_MHz": {"HSE06": -22.9, "DD-PBE0": -22.8, "r²SCAN": -22.4, "PBEsol": -22.7}, "η_in_HSE06": 0.64}, {"nucleus": "¹⁷⁷Hf", "count": 2, "place_Å": "-2.73 -2.47 -0.19", "from_the_nearest_atom_with_the_most_spin_Å": 3.69, "neighbours": "7 O at 2.04 to 2.28 Å", "spin_on_each_atom": {"HSE06": 0.002, "DD-PBE0": 0.003, "r²SCAN": 0.003, "PBEsol": 0.004}, "spin_in_its_sphere_in_HSE06": {"d": 0.003}, "isotropic_a_MHz": {"HSE06": 0.61, "DD-PBE0": 0.64, "r²SCAN": 0.66, "PBEsol": 0.79}, "axial_b_MHz": {"HSE06": 0.12, "DD-PBE0": 0.12, "r²SCAN": 0.12, "PBEsol": 0.14}, "principal_values_in_HSE06_MHz": [0.85, 0.55, 0.44], "axis_of_b_in_HSE06": "0.62 0.66 0.42"}], "agreement_between_methods": {"about": "Each is against HSE06. The overlap is 1 − Σ|s − s′|/Σ(|s| + |s′|) over all atoms, and is 1 where their spins are the same. The counts and the mean are over the shells above that have a principal value of 5 MHz or more in HSE06, and the mean is of the changes' sizes, in the principal value whose axis lies nearest to that of HSE06's largest. DD-PBE0 has nearly HSE06's share of exact exchange in this host, so their agreement is little test.", "DD-PBE0": {"overlap_of_the_atoms'_spins": 0.99, "shells_with_the_same_sign_of_a": "4 of 4", "same_strongest_shell": true, "mean_change_in_the_largest_principal_value_percent": 3}, "r²SCAN": {"overlap_of_the_atoms'_spins": 0.99, "shells_with_the_same_sign_of_a": "3 of 4", "same_strongest_shell": true, "mean_change_in_the_largest_principal_value_percent": 20}, "PBEsol": {"overlap_of_the_atoms'_spins": 0.96, "shells_with_the_same_sign_of_a": "4 of 4", "same_strongest_shell": true, "mean_change_in_the_largest_principal_value_percent": 12}}, "host_crystal": {"space_group": "Pc", "primitive_cell_Å": ["0.0000 5.0511 0.0000", "-0.0077 0.0000 5.0781", "5.2654 0.0000 -0.0080"], "supercell_matrix": [[-2, 1, -1], [1, -2, -1], [-1, -2, 1]], "nearest_image_Å": 12.5}, "run_times": ["a rough start in PBEsol or PBEsol+U, an HSE06 relaxation, and the couplings in HSE06 and then in the three other methods, in VASP (144 atoms): 8,624 s on 16 vCPUs (Intel Xeon)."]}